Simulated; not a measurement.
{"reaction": "In(OiPr) → InH + Me2CO", "what": "β-Hydride elimination from OiPr in isopropoxoindium, in the gas", "ligands": {"OiPr": "isopropoxo"}, "about": "Each species is calculated as one uncharged molecule in vacuum, in its lowest form found, whatever its form in a real solid, liquid or vapour. Molecules are chosen to fill series, and some have never been made.", "series": ["β-Hydride elimination from OiPr in M(OiPr), in the gas", "β-Hydride elimination from X in InX, in the gas"], "method": {"program": "The DFT code, in Gaussian basis sets, with all electrons and scalar relativity (X2C).", "structures": "Shapes, conformers and spins were searched with the learned potential OrbMol-v2. The lowest few of each spin were then relaxed in PBE0-D3(BJ), which also gave the harmonic vibrations. That used x2c-TZVPPall on C and H, and the energies' basis on other atoms.", "energies": "Single points on those structures, each with a search for lower electronic states, in x2c-TZVPPall (quadruple zeta from K on) with added diffuse functions, and with no counterpoise correction. Open shells are unrestricted, and so is a singlet where that lowers it. Each species has the spin that is lowest in ωB97M-V, which is the main method. ωB97M(2) is a double hybrid.", "CCSD(T)": "On restricted Hartree–Fock orbitals, in x2c-TZVPPall, plus MP2's change on going to x2c-QZVPPall with added diffuse functions. Hf to Hg instead have cc-pwCVTZ-PP and cc-pwCVQZ-PP, with core potentials. The valence is correlated, with any shells just under it, and the rest is frozen. It isn't extrapolated to a complete basis.", "thermal_terms": "An ideal gas at 1 bar, of rigid rotors with PBE0-D3(BJ)'s unscaled harmonic vibrations. The entropy of modes under about 100 cm⁻¹ is damped by Grimme's formula. Only one conformer counts, so entropies and free energies of floppy molecules are rough. All the methods share these terms, and the spin–orbit shift.", "charges_and_bond_orders": "Intrinsic charges and spin populations come from the DFT code's own form of intrinsic atomic orbitals, and bond orders are Wiberg–Mayer indices in similar orbitals.", "spin_orbit_coupling": "Its shift is that of self-consistent two-component PBE0, in a triple-zeta basis with spin–orbit core potentials on heavy atoms. A light degenerate radical has its first-order lowering instead, and a free F, Cl or Br atom has its hydride's shift plus that lowering (an atom's from the DFT code's built-in PBE atom)."}, "check_against_measurements": "This kind of step is unchecked, as the check had no such case. On 16 measured enthalpies of reductive elimination (of H2, CH4, SiH4 or a halogen, mostly from groups 13 and 14), ωB97M-V is off by a mean of 11 kJ/mol (3.7%), and passes the marks that were set beforehand.", "check_of_the_search": "Of 139 random reactions that were searched again, with 2.5 times the effort and other random starts, 0 of 263 species and 2 of 32 saddles came out over 4 kJ/mol lower. The largest fall in a barrier was 41 kJ/mol (13%). The reaction enthalpies moved by a mean of 0.1 kJ/mol (0.04%). That leaves out 1 whose repeat hadn't ended.", "products_less_reactants": {"enthalpy_at_298_K_kJ_per_mol": {"ωB97M-V": 144.1, "PBE0-D3(BJ)": 151.0, "r²SCAN-D4": 154.4, "ωB97M(2)": 153.6, "CCSD(T)": 152.8}, "agreement": "The 5 values agree on its sign. They span 10 kJ/mol, or 7% of ωB97M-V's.", "its_parts_kJ_per_mol": {"ωB97M-V electronic energy": 165.7, "spin–orbit shift": -0.7, "PBE0-D3(BJ) zero-point energy": -25.5, "heating to 298 K": 4.6}, "PBE0-D3(BJ)_entropy_at_298_K_J_per_mol_K": 144, "ωB97M-V_Gibbs_energy_at_1_bar_kJ_per_mol": {"298 K": 101, "500 K": 71, "700 K": 41}, "D3(BJ)_dispersion's_part_of_PBE0's_value_kJ_per_mol": 9.4}, "barrier": {"path": "One step, in the reactant's spin, in which a hydrogen moves from the ligand's β carbon to the centre, through a four-membered ring. No other mechanism was searched, and one may be faster.", "search": "It's the lowest found in 16 tries with the learned potential OrbMol-v2, refined in ωB97M-V. It was followed downhill to both sides in ωB97M-V too.", "check_against_measurements": "This reaction counts as unchecked, as the check had too few cases like it. A check on 9 measured activation energies (of β-hydride elimination from alkyls of B, Al and Ga, and of the decay of SiH4, Si2H6 and GeH4) missed its marks, as only 5 gave a saddle in PBE0. With ωB97M-V added for such saddles, 9 of the same cases give one, and ωB97M-V is off by a mean of 10 kJ/mol (6.3%), and most on Si2H6, whose saddle lies under its products. Its changes between like molecules are 83% off, and too few are clear for a verdict.", "notes": ["PBE0-D3(BJ) gave no saddle here that could be followed down to both sides, so for this barrier the structures and vibrations of the saddle and the reactants are ωB97M-V's.", "In enthalpy the saddle lies below the separate products, so parting those takes more than this barrier."], "from_the_separate_reactants_to_the_saddle_without_tunnelling": {"enthalpy_at_298_K_kJ_per_mol": {"ωB97M-V": 115.9, "PBE0-D3(BJ)": 111.6, "r²SCAN-D4": 103.8, "ωB97M(2)": 122.2, "CCSD(T)": 122.3}, "agreement": "The 5 values agree on its sign. They span 19 kJ/mol, or 16% of ωB97M-V's.", "its_parts_kJ_per_mol": {"ωB97M-V electronic energy": 134.4, "spin–orbit shift": -0.1, "ωB97M-V zero-point energy": -18.0, "heating to 298 K": -0.4}, "ωB97M-V_entropy_at_298_K_J_per_mol_K": -11, "ωB97M-V_Gibbs_energy_at_1_bar_kJ_per_mol": {"298 K": 119, "500 K": 120, "700 K": 121}, "D3(BJ)_dispersion's_part_of_PBE0's_value_kJ_per_mol": 0.0}, "saddle_in_ωB97M-V_with_PBE0's_charges_and_orders": {"imaginary_wavenumber_cm⁻¹": 392, "breaking": [{"bond": "C–H", "length_Å": 1.989, "order": 0.16}, {"bond": "In–O", "length_Å": 2.357, "order": 0.34}], "forming": [{"bond": "In–H", "length_Å": 1.916, "order": 0.67}], "moving_hydrogen's_intrinsic_charge_e": -0.24, "centre's_intrinsic_charge_e": 0.33, "atoms_Å": "In 0.000 0.000 0.000; C -1.268 -3.060 1.573; C -1.754 -1.644 1.423; C -3.199 -1.444 1.059; O -1.113 -0.709 1.954; H -0.181 -3.087 1.591; H -1.631 -3.432 2.536; H -1.648 -3.704 0.785; H -1.121 -1.486 -0.456; H -3.793 -1.624 1.960; H -3.371 -0.419 0.742; H -3.522 -2.136 0.286"}}, "rates": {"method": "Transition-state theory for this one path, with no tunnelling or recrossing. It's capped where the step or its reverse would outrun the collisions of hard spheres 5 Å across. It's the forward rate alone, in the high-pressure limit, so a small molecule at a reactor's pressure can be far slower, and a surface far faster. The rates aren't checked against measurements, and an error of 10 kJ/mol changes one 8-fold at 300 °C. The methods share their entropies, whose error can be tenfold too, and isn't in the spread.", "200 °C": {"log10_of_the_rate_per_s": {"ωB97M-V": -0.3, "PBE0-D3(BJ)": 0.2, "r²SCAN-D4": 0.3, "ωB97M(2)": -1.0, "CCSD(T)": -1.0}, "spread_across_methods_in_powers_of_ten": 1.3, "in_ωB97M-V": {"set_by": "the saddle", "ΔH_kJ_per_mol": 116, "log10_of_the_prefactor_of_exp(−ΔH/RT)_per_s": 12.6}}, "300 °C": {"log10_of_the_rate_per_s": {"ωB97M-V": 2.1, "PBE0-D3(BJ)": 2.5, "r²SCAN-D4": 3.2, "ωB97M(2)": 1.5, "CCSD(T)": 1.5}, "spread_across_methods_in_powers_of_ten": 1.7, "in_ωB97M-V": {"set_by": "the saddle", "ΔH_kJ_per_mol": 116, "log10_of_the_prefactor_of_exp(−ΔH/RT)_per_s": 12.7}}, "400 °C": {"log10_of_the_rate_per_s": {"ωB97M-V": 3.8, "PBE0-D3(BJ)": 4.1, "r²SCAN-D4": 4.7, "ωB97M(2)": 3.3, "CCSD(T)": 3.3}, "spread_across_methods_in_powers_of_ten": 1.4, "in_ωB97M-V": {"set_by": "the saddle", "ΔH_kJ_per_mol": 117, "log10_of_the_prefactor_of_exp(−ΔH/RT)_per_s": 12.8}}}, "species": [{"species": "In(OiPr)", "name": "isopropoxoindium", "formula": "C3H7InO", "spin": "singlet", "spins_tried": ["singlet", "triplet"], "starts_relaxed": {"by the learned potential": 30, "by DFT, until clearly higher": 4}, "in_PBE0-D3(BJ)": {"bonds_to_the_centre": [{"ligand": "OiPr", "count": 1, "distances_Å": {"In–O": 2.012}, "bond_order": 0.88, "relaxed_force_constant_N_per_m": 217, "ligand's_intrinsic_charge_e": -0.49}], "centre's_charge_e": {"intrinsic": 0.49, "Bader": 0.7}, "dipole_moment_D": 1.33, "highest_filled_level_eV": -6.61, "orbital_gap_eV": 5.27, "zero_point_energy_kJ_per_mol": 253.7, "entropy_at_298_K_J_per_mol_K": 360, "strongest_harmonic_infrared_bands_[cm⁻¹,km/mol]": [[1020, 102], [1198, 251], [2962, 62], [3109, 87], [3127, 55]], "atoms_Å": "In 0.000 0.000 0.000; C -1.264 -3.651 -0.507; C -1.558 -2.489 -1.443; C -2.994 -2.011 -1.295; O -0.659 -1.445 -1.236; H -0.227 -3.972 -0.618; H -1.420 -3.345 0.532; H -1.915 -4.505 -0.712; H -1.427 -2.847 -2.476; H -3.175 -1.680 -0.267; H -3.183 -1.171 -1.964; H -3.707 -2.806 -1.527"}}, {"species": "InH", "name": "indium monohydride", "formula": "HIn", "spin": "singlet", "spins_tried": ["singlet", "triplet"], "starts_relaxed": {"by the learned potential": 14, "by DFT, until clearly higher": 2}, "in_PBE0-D3(BJ)": {"bonds_to_the_centre": [{"ligand": "H", "count": 1, "distances_Å": {"In–H": 1.851}, "bond_order": 0.94, "relaxed_force_constant_N_per_m": 124, "ligand's_intrinsic_charge_e": -0.24}], "centre's_charge_e": {"intrinsic": 0.24, "Bader": 0.5}, "dipole_moment_D": 0.8, "highest_filled_level_eV": -5.7, "orbital_gap_eV": 3.95, "zero_point_energy_kJ_per_mol": 8.7, "entropy_at_298_K_J_per_mol_K": 208, "strongest_harmonic_infrared_bands_[cm⁻¹,km/mol]": [[1454, 933]], "atoms_Å": "In 0.000 0.000 0.000; H -0.971 0.899 1.295"}}, {"species": "Me2CO", "name": "acetone", "formula": "C3H6O", "smiles": "CC(C)=O", "spin": "singlet"}], "run_times": ["search over shapes, conformers and spins, with the learned potential OrbMol-v2, 3 runs (2 to 12 atoms): 8 to 45 s each on 4 vCPUs (AMD EPYC, Intel Xeon).", "PBE0-D3(BJ) relaxations and vibrations, in the DFT code, 3 runs (2 to 12 atoms): 15 to 394 s each on 4 vCPUs (AMD EPYC).", "single points in four functionals, with PBE0's charges and bond orders, in the DFT code, 5 runs (2 to 12 atoms): 29 to 127 s each on 4 vCPUs (AMD EPYC).", "PBE0 single points without and with spin–orbit coupling, in the DFT code, 5 runs (2 to 12 atoms): 4 to 18 s each on 4 vCPUs (AMD EPYC).", "CCSD(T) in a triple-zeta basis, and MP2 in a quadruple-zeta one, in the DFT code, 3 runs (12 atoms): 44 to 52 s each on 16 vCPUs (AMD EPYC).", "CCSD(T) in a triple-zeta basis, and MP2 in a quadruple-zeta one, in the DFT code (2 atoms): 6 s on 4 vCPUs (AMD EPYC).", "CCSD(T) in a triple-zeta basis, and MP2 in a quadruple-zeta one, in the DFT code (10 atoms): 11 s on 8 vCPUs (AMD EPYC).", "search for the saddle point, with the learned potential OrbMol-v2 (12 atoms): 110 s on 4 vCPUs (AMD EPYC).", "PBE0-D3(BJ) saddle search and vibrations, in the DFT code (12 atoms): 144 s on 4 vCPUs (AMD EPYC).", "ωB97M-V saddle search, relaxations and vibrations, in the DFT code (12 atoms): 564 s on 8 vCPUs (AMD EPYC)."]}